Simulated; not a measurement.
{"formula": "LaCo4Zn", "space_group": "P-6m2", "property": "vacancy", "of": {"defect": "La vacancy", "charge": 0}, "method": {"name": "r²SCAN supercell, relaxed in a fixed cell", "program": "dft", "known_error": "In 25 pure metals the vacancy's energy was 0.3 eV from the measured one on average and up to 1.1 eV off; no alloy or metallic compound was checked, and of magnetic compounds only two oxides, whose O vacancies were 0.3 and 0.9 eV too high."}, "notes": ["The remaining notes are on the crystal's structure and ground state.", "r²SCAN puts the magnetic metals Cr, Fe and Co too low in energy beside many of their compounds, so one that has been made can seem unstable, most of all where that element is among its competing phases.", "r²SCAN can give a metal moments that are too large, or that the real one lacks, and can choose the wrong order."], "caution": "The crystal's structure or ground state is in some doubt; see the notes after the results.", "values": {"formation_energy_with_its_atom_put_in_its_element_eV": null, "element_as": null, "change_of_net_moment_muB": null}, "structure": {"cell": {"a": 5.113, "c": 3.954}, "sites": [["La", "1a", 0, 0, 0], ["Co", "1c", "1/3", "2/3", 0], ["Co", "3k", 0.4963, 0.5037, 0.5], ["Zn", "1e", "2/3", "1/3", 0]], "relaxed_in": "r²SCAN", "starting_structure": "a guess, made by putting other elements into another crystal's structure, and relaxing or resizing it with learned potentials"}, "ground_state": {"method": "r²SCAN", "program": "dft", "energy_above_hull_meV_per_atom": 132, "magnetic_order": "ferromagnetic"}, "notes_on_the_results": {"notes": ["Its energy isn't settled. The crystal itself has a lower form, into which the defect lets it relax. With the atom put back, the supercell of 48 atoms relaxes to 8 meV per atom under the crystal, or 0.40 eV in all. There Co has moved furthest, by 0.35 Å, and to within 0.1 Å the space group is C2. In a metal, so small a gain may come from the sampling of k-points. In a supercell of 48 atoms that repeats every 9.4 Å, the calculation gave 1.65 eV for the vacancy, against double hcp La (space group P6_3/mmc). The vacancy is set against the supercell relaxed without it, which lies 0.40 eV under the undistorted crystal. The cell's net moment changed by +2.78 μB. A lone vacancy's energy in this crystal may be very different, so nothing here counts as a value. A learned potential (PET-OMat) gave DFT its first guess.", "The remaining notes are on the crystal's structure and ground state.", "The search of magnetic orders also led to another form, with space group Amm2 and 15.21 Å³ per atom, which is 10 meV per atom lower, and which the energy above the hull doesn't count."]}, "run_times": {"this_property": ["The learned potential PET-OMat, relaxations of a supercell with a vacancy (47 atoms, 1 defect position): 39 s on 16 vCPUs (AMD EPYC).", "r²SCAN relaxation in a fixed cell, 4 runs (3×3×3 k-mesh, spin-polarised): from 3.3 min (47 atoms, 8 steps) to 19 min (48 atoms, 15 steps) on 16 vCPUs, summing to 38 min.", "r²SCAN single point, 2 runs (6 atoms, spin-polarised): 36 s (216 k-points) and 4.3 min (1,728 k-points) on 4 vCPUs (Intel Xeon).", "r²SCAN single point, 3 runs (spin-polarised): from 2.6 min (47 atoms, 3×3×3 k-mesh) to 22 min (48 atoms, 6×6×6 k-mesh) on 16 vCPUs (Intel Xeon), summing to 37 min.", "Together these used 21 vCPU-hours.", "Its runs, timed or not, include those on the perfect crystal, but not any shared ones behind its element's energy."]}}